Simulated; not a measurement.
{"formula": "Rb2KNpO5", "space_group": "Immm", "property": "refractive index and optical absorption", "method": {"name": "r²SCAN with spin–orbit coupling, by independent particles, with the shift that would give HSE06's gap without the coupling, and without excitons, local fields or phonons", "program": "dft", "known_error": "In our tests it missed 15 measured gaps of compounds of Tl, Pb or Bi by 0.4 eV on average, mostly too low, and eight refractive indices were 4% too high."}, "notes": ["Each transition is smeared by 0.1 eV, which limits how well an onset is placed.", "The remaining notes are on the crystal's structure and ground state.", "Where empty 5f levels set the gap, that in r²SCAN can be far narrower than a hybrid functional's, and we haven't tested it against measurement.", "With spin–orbit coupling a gap in r²SCAN is usually too narrow, so it needn't be nearer the real one than the gap without."], "caution": "Some of these results are doubtful; see the notes after them.", "structure": {"cell": {"a": 4.324, "b": 6.222, "c": 13.013}, "sites": [["Rb", "4i", 0, 0, 0.276], ["K", "2b", 0, 0.5, 0.5], ["Np", "2d", 0.5, 0, 0.5], ["O", "2c", 0.5, 0.5, 0], ["O", "8l", 0, 0.2803, 0.1066]], "relaxed_in": "r²SCAN", "starting_structure": "a calculated one from the Alexandria database"}, "values": {"refractive_index_at_long_wavelengths": 1.83, "electronic_permittivity": 3.34, "refractive_index_at_589_nm": 1.89, "refractive_index_at_589_nm_by_polarisation": {"along a": 1.89, "along b": 1.87, "along c": 1.89}, "birefringence_at_long_wavelengths": 0.028, "birefringence_at_589_nm": 0.022, "abbe_number": 16, "onset_of_direct_absorption_at_1_per_μm_eV": 2.89, "onset_above_band_gap_eV": 0.17, "onset_of_direct_absorption_at_10_per_μm_eV": 4.15, "direct_absorption_at_589_nm_per_μm": 0, "efficiency_of_an_ideal_solar_cell_0.5_μm_thick_by_direct_absorption_percent": 5.3}, "ground_state": {"method": "r²SCAN", "program": "dft", "energy_above_hull_meV_per_atom": 14, "magnetic_order": "none"}, "notes_on_the_results": {"notes": ["Every transition is moved up by 1.80 eV, which without the coupling would make the least direct gap 3.13 eV, as in HSE06. The coupling narrows r²SCAN's least direct gap by 0.33 eV, to 1.01 eV, which the shift makes 2.80 eV. It narrows r²SCAN's band gap by 0.38 eV, and the same change turns the 3.10 eV in HSE06 into 2.72 eV.", "Some polarisation reaches 1 per μm at 2.82 eV, and at 3.43 eV all of them do, a spread of 0.61 eV. By axis, it is first reached at 2.82 eV along a, 3.42 eV along b and 3.43 eV along c.", "Up to 10 eV, the mean ε₂, smoothed by 0.1 eV, has 7 peaks, of which the lowest in energy and the most prominent are 0.44 at 3.7 eV, 2.2 at 4.3 eV, 4.9 at 8.4 eV and 3.8 at 9.8 eV.", "Sunlight (AM1.5G) offers 3.8 mA/cm² above the band gap of 2.72 eV, of which a film 500 nm thick on a mirror, with no reflection at its front, absorbs 2.4 by direct transitions. With only the radiative loss of a perfect absorber with that gap, a film's efficiency would be 5.3%. That is as uncertain as the absorption near the edge.", "Without the coupling, by the same functional and shift, absorption would reach 1 per μm at 4.07 eV, which is 0.97 eV above its band gap of 3.10 eV; the spread between polarisations would be 0.11 eV; the index at 589 nm would be 1.89; the Abbe number would be 20.3; a film's efficiency would be 0.4%.", "With an empty 5f shell, the real absorption can begin far under HSE06's gap. UO₃'s begins about 1 eV under it (Wei et al., Chem. Sci. 16, 6744, 2025), and uranyl salts absorb from 2.5 eV (Skrodzki et al., Sci. Rep. 8, 11629, 2018), though our HSE06 gives UO₂F₂ a gap of 5.0 eV. The shift exceeds the unshifted direct gap with the coupling, so the strength of the absorption near the edge is uncertain. r²SCAN misplaces the f levels of Np, so the transitions from or to them are unreliable.", "HSE06's own gap with the coupling is 2.60 eV, where this spectrum takes 2.72."]}, "run_times": {"this_property": ["HSE06 single point with band energies (9 atoms, 135 k-points, bands at 6 k-points): 2.7 min on 16 vCPUs (Intel Xeon).", "r²SCAN+SOC single point with band energies (9 atoms, 48 k-points, with a search for the band edges over many further k-points): 45 s on 16 vCPUs (AMD EPYC).", "r²SCAN+SOC single point with independent-particle optics (9 atoms, 243 k-points, 6,561-point k-mesh for the optics, 94 empty bands): 28 min on 32 vCPUs (Intel Xeon).", "r²SCAN single point with independent-particle optics (9 atoms, 243 k-points, 6,561-point k-mesh for the optics, 47 empty bands): 1.7 min on 16 vCPUs (AMD EPYC).", "r²SCAN single point with independent-particle optics (9 atoms, 120 k-points, 47 empty bands, k·p interpolation between the k-points): 2.7 min on 4 vCPUs (Intel Xeon).", "Together these used 17 vCPU-hours."]}}